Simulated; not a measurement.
{"formula": "Ba2CuAu3Ge4", "space_group": "P-4m2", "property": "plasma frequency and Fermi velocity", "method": {"name": "r²SCAN", "program": "The DFT code and BoltzTraP2 26.3.1", "known_error": "In our tests on 28 metals, its plasma frequencies missed the measured ones by 13% in the median and were mostly too high, most of all in the magnets Fe and FeSn, at 1.7 and 2.6 times the measured."}, "notes": ["BoltzTraP2 interpolated the bands from 228 irreducible k-points. The sums over the Fermi surface are at 300 K, without spin–orbit coupling. The plasma frequency is Drude's, unscreened. All electrons are taken to have one mean free path λ, which isn't calculated. Correlations that make electrons heavier are left out."], "structure": {"cell": {"a": 4.561, "c": 10.64}, "sites": [["Ba", "2g", 0, 0.5, 0.246], ["Cu", "1a", 0, 0, 0], ["Au", "1b", 0.5, 0.5, 0], ["Au", "2g", 0, 0.5, 0.628], ["Ge", "1c", 0.5, 0.5, 0.5], ["Ge", "1d", 0, 0, 0.5], ["Ge", "2g", 0, 0.5, 0.8799]], "relaxed_in": "r²SCAN", "starting_structure": "a calculated one from the Alexandria database"}, "values": {"plasma_frequency_eV": 4.51, "rms_fermi_velocity_1e5_m_per_s": 6.55, "resistivity_times_mean_free_path_1e-16_ohm_m2": 16.5, "lowest_plasma_frequency_eV": 3.25, "highest_plasma_frequency_eV": 5.03, "resistivity_times_mean_free_path_along_best_axis_1e-16_ohm_m2": 12.9, "resistivity_times_mean_free_path_along_worst_axis_1e-16_ohm_m2": 36.9}, "ground_state": {"method": "r²SCAN", "program": "dft", "energy_above_hull_meV_per_atom": 35, "magnetic_order": "none"}, "notes_on_the_results": {"notes": ["The plasma frequency is 5.03 eV in the ab plane and 3.25 along c, with a root mean square of 4.51. On their own k-mesh, these sums have 0.40 states per eV and atom at the Fermi level.", "The resistivity times λ is 12.9 × 10⁻¹⁶ Ω m² in the ab plane and 36.9 along c, with a harmonic mean of 16.5."]}, "run_times": {"this_property": ["r²SCAN single point with band energies (10 atoms, 196 k-points, bands at 40 k-points): 35 s on 4 vCPUs (Intel Xeon).", "r²SCAN single point with band energies, 4 runs (10 atoms, 196 k-points): from 17 s (bands at 105 k-points) to 41 s (bands at 320 k-points) on 16 vCPUs (AMD EPYC), summing to 2.1 min.", "BoltzTraP2, band interpolation and Boltzmann transport, 3 runs (10 atoms, 5 bands): from 6 s (40 irreducible k-points) to 9 s (228 irreducible k-points) on 4 vCPUs (AMD EPYC), summing to 21 s.", "Together these used 37 vCPU-minutes."]}}